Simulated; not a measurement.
{"material": "amorphous SiO₂/largely crystalline HfO₂ with an oxide layer of 50% Po and 50% Zr", "family": "dipole layers between amorphous silica and largely crystalline hafnia", "design": {"dopant": "Zr", "codopant": "Po", "share": 50}, "added_cations_1e14_per_cm2": {"Po": 3.63, "Zr": 3.63}, "method": "Learned potentials made this structure. NEP89 quenched the two films, and PET-MAD relaxed them, and then, with every mass set to 25 u, melted the middle of the stack at 5000 K, held it at 3200 K for 4.5 ps, cooled it to 1400 K in 9 ps and then to 100 K, and relaxed it. r²SCAN at 500 eV (PAW, Γ point, dipole correction) then relaxed it for up to 12 steps, towards 0.12 eV/Å. Atoms tagged 0 stayed where the potentials put them, and those tagged 2 moved as one body. The undoped stacks' and crystalline oxides' values were calculated beforehand in the DFT code, with the same PAW files. A threshold shift is the vacuum step of a blank, which is the same stack with a layer of HfO₂, less this stack's.", "check_against_measurements": "This method missed its check: for six elements, differences between mean shifts were 0.32 V off, where 0.25 was allowed and predicting no change gives 0.44. That supports a large change's direction, and not its size. The other quantities are unchecked. No measured shift was compared for Po. No measured shift was compared for Zr.", "limits": "There is no silicon channel, gate metal or fixed charge, and the layer was put at the interface by hand. The potentials have no explicit long-range electrostatics. PET-MAD's energies favour large dipoles more than r²SCAN's do, so it probably exaggerates differences between layers. The slab's free faces can set its gap. The melt's height is fixed by an assumed volume for each oxide, which the added thickness mostly repeats.", "note": "This is one small glass. Its step scatters from glass to glass by 0.6 to 1.2 V, depending on the layer, so only the mean of many is a prediction. A state's shares are as the DFT code divides it among the atoms, and another division would give other shares.", "zero_of_the_shifts": "The blank only adds HfO₂ to HfO₂, which should shift nothing, yet its vacuum step lies 0.26 ± 0.05 V from that of the stack with no layer, for an unknown cause. So the zero of these shifts is unsure by about that much, and those from the blank were mostly more negative than the measured ones.", "threshold_shift_of_all_cells_V": {"mean": -0.656, "standard_error": 0.065, "cells": 125, "mean_from_the_stack_with_no_layer": -0.385}, "r2SCAN": {"vacuum_step_hafnia_less_silica_eV": -1.741, "slab_gap_eV": 3.324, "highest_filled_state_shares": {"O": 0.96, "Si": 0.01, "Hf": 0.01, "Zr": 0.01, "Po": 0.02}, "lowest_empty_state_shares": {"O": 0.46, "Si": 0.01, "Hf": 0.09, "Zr": 0.05, "Po": 0.4}, "threshold_shift_V": 0.045, "largest_force_left_eV_per_angstrom": 0.112, "dopants": {"Po": {"effective_coordination_number": 3.51, "oxygen_bond_angstrom": 2.056, "share_of_its_oxygens_on_Si": 0.29, "share_of_its_oxygens_on_Hf": 0.5}, "Zr": {"effective_coordination_number": 4.95, "oxygen_bond_angstrom": 2.074, "share_of_its_oxygens_on_Si": 0.47, "share_of_its_oxygens_on_Hf": 0.29}}, "Si_O_Si_bridges": 42, "oxygens_on_one_Si": 12, "O_O_bonds": 0}, "structure_from_the_learned_potentials": {"cell_angstrom": [10.5, 10.5, 29.0], "elements": "O O O O O Si Si O O O O O O O Si O O Si O O O Si Si Si Si O O Si O O O Si O Si O O O O O O O Si O O O Si O Si O O Si Si O O Si O Si O O Si Si O O O Si O Si O O Si O Si O O O O Hf Hf O Hf Hf O O O O O O O O Hf O O Hf Hf O Hf O Hf Hf O O O Hf O Hf Hf O Hf O Hf O O O O Hf O Hf Hf O Hf O Hf O Hf O O O O O O O O O O O O O O O Hf Hf Hf O O Zr Zr O O O O Po O O Po O O O O Zr Zr O O Po O O O O Po", "tags": "000100001100000111100001011101001111100100100110101111101101001110011110211212212211111222212122211111211222112122121222111211122212112221212112111111111111111111111111", "positions_angstrom": [[8.595, 2.858, 5.072], [7.49, 2.323, 7.383], [4.572, 2.184, 7.667], [1.98, 3.034, 11.202], [8.938, 7.068, 8.324], [7.246, 3.088, 5.974], [4.482, 1.883, 6.078], [7.182, 4.684, 6.256], [7.207, 3.447, 11.276], [4.283, 0.083, 9.532], [0.291, 10.341, 7.737], [3.583, 8.041, 5.62], [9.866, 8.601, 6.031], [5.073, 6.066, 6.185], [10.054, 2.414, 5.674], [9.603, 4.326, 11.955], [9.403, 3.709, 14.532], [4.945, 1.529, 9.178], [4.309, 2.55, 10.212], [5.875, 2.416, 5.394], [7.478, 7.368, 6.222], [3.532, 6.531, 6.224], [8.811, 2.454, 8.304], [1.61, 7.136, 10.777], [6.568, 6.095, 6.759], [8.913, 3.693, 9.333], [3.876, 1.926, 14.557], [1.706, 1.396, 11.346], [2.935, 6.519, 7.745], [3.569, 4.983, 9.656], [10.207, 0.818, 5.337], [3.209, 9.513, 6.208], [2.488, 7.252, 14.402], [9.642, 8.752, 11.621], [0.299, 1.531, 12.164], [1.768, 0.478, 9.945], [9.073, 1.156, 9.192], [2.65, 5.409, 5.411], [6.499, 6.269, 8.38], [6.464, 1.399, 9.783], [4.184, 0.282, 5.833], [2.167, 3.931, 5.952], [1.229, 6.05, 9.599], [8.343, 9.506, 7.849], [10.048, 2.59, 7.285], [7.652, 6.821, 9.343], [2.863, 0.687, 12.229], [9.527, 10.202, 8.746], [8.13, 5.831, 10.495], [0.786, 3.398, 5.248], [2.165, 5.918, 13.565], [9.46, 0.832, 12.838], [9.723, 9.364, 10.11], [2.461, 8.435, 10.203], [9.649, 4.915, 13.499], [2.064, 4.099, 7.586], [2.847, 9.815, 9.364], [0.625, 5.538, 13.727], [1.741, 9.798, 5.613], [8.502, 4.298, 10.785], [8.673, 8.107, 7.055], [3.147, 9.31, 7.81], [0.257, 7.572, 11.545], [6.125, 6.737, 12.45], [6.619, 8.074, 11.7], [3.262, 2.797, 5.547], [2.335, 5.307, 8.657], [6.86, 8.019, 10.08], [5.621, 9.319, 12.003], [6.926, 1.839, 11.316], [8.176, 8.355, 12.16], [0.245, 10.005, 6.147], [3.991, 2.722, 23.861], [5.136, 2.847, 20.238], [8.845, 1.078, 14.32], [1.549, 2.721, 23.922], [9.319, 1.04, 19.772], [2.699, 4.471, 23.496], [9.199, 7.97, 21.907], [1.063, 9.568, 18.15], [0.11, 6.22, 22.397], [9.24, 9.726, 23.857], [4.994, 6.245, 20.184], [2.453, 6.293, 20.245], [4.939, 6.008, 15.924], [5.14, 9.578, 20.264], [10.194, 9.55, 16.482], [9.239, 2.725, 23.86], [6.798, 2.723, 23.914], [2.698, 0.97, 23.495], [6.478, 0.973, 22.096], [7.397, 4.866, 18.92], [7.945, 4.472, 23.488], [3.862, 4.558, 19.72], [1.549, 9.719, 23.92], [0.112, 2.722, 22.391], [9.201, 0.979, 21.904], [1.238, 2.927, 18.239], [3.96, 0.937, 19.819], [2.145, 2.651, 16.493], [10.054, 9.79, 12.794], [2.412, 10.368, 16.883], [2.698, 7.969, 23.497], [7.996, 9.98, 19.631], [1.109, 6.218, 18.791], [5.36, 6.223, 22.387], [6.474, 4.473, 22.097], [7.945, 7.972, 23.489], [0.275, 1.054, 18.331], [6.43, 2.859, 18.363], [3.951, 0.973, 21.91], [5.039, 8.009, 18.048], [6.798, 6.223, 23.913], [3.991, 9.725, 23.867], [9.051, 8.122, 19.822], [3.95, 7.977, 21.91], [3.733, 7.936, 19.703], [7.948, 0.973, 23.487], [1.227, 0.972, 22.106], [0.114, 9.72, 22.39], [10.048, 6.193, 20.275], [9.041, 4.284, 19.798], [2.711, 2.491, 19.512], [5.361, 2.722, 22.388], [8.506, 6.019, 13.749], [5.532, 8.208, 14.555], [10.47, 2.76, 20.267], [1.225, 4.473, 22.11], [1.551, 6.22, 23.928], [3.994, 6.223, 23.864], [7.257, 10.136, 16.801], [6.799, 9.723, 23.915], [7.422, 7.626, 18.829], [2.677, 9.881, 19.557], [9.196, 4.479, 21.905], [3.947, 4.477, 21.907], [9.24, 6.222, 23.869], [7.499, 7.405, 16.115], [1.226, 7.967, 22.108], [6.389, 9.514, 18.491], [5.36, 9.724, 22.391], [6.474, 6.159, 17.604], [7.918, 2.496, 19.874], [6.476, 7.974, 22.098], [4.52, 3.834, 15.418], [7.773, 3.072, 15.51], [2.308, 7.773, 18.14], [2.446, 6.258, 11.924], [5.488, 0.934, 18.493], [2.392, 4.712, 18.266], [3.908, 8.045, 15.693], [6.012, 4.185, 14.204], [5.83, 2.618, 16.35], [8.481, 9.234, 15.489], [10.382, 4.512, 18.291], [7.347, 4.946, 16.242], [3.144, 4.682, 13.909], [8.204, 2.532, 17.332], [4.59, 0.154, 13.006], [6.63, 6.252, 14.402], [8.265, 1.04, 11.744], [5.065, 4.443, 18.06], [2.154, 0.998, 15.206], [3.516, 9.89, 14.581], [5.806, 1.633, 12.464], [10.437, 9.709, 20.217], [10.341, 7.839, 18.368], [3.744, 4.028, 11.414]]}, "structure_after_r2SCAN": {"cell_angstrom": [10.5, 10.5, 29.0], "elements": "O O O O O Si Si O O O O O O O Si O O Si O O O Si Si Si Si O O Si O O O Si O Si O O O O O O O Si O O O Si O Si O O Si Si O O Si O Si O O Si Si O O O Si O Si O O Si O Si O O O O Hf Hf O Hf Hf O O O O O O O O Hf O O Hf Hf O Hf O Hf Hf O O O Hf O Hf Hf O Hf O Hf O O O O Hf O Hf Hf O Hf O Hf O Hf O O O O O O O O O O O O O O O Hf Hf Hf O O Zr Zr O O O O Po O O Po O O O O Zr Zr O O Po O O O O Po", "tags": "000100001100000111100001011101001111100100100110101111101101001110011110211212212211111222212122211111211222112122121222111211122212112221212112111111111111111111111111", "positions_angstrom": [[8.595, 2.858, 5.072], [7.49, 2.323, 7.383], [4.572, 2.184, 7.667], [2.083, 3.106, 11.358], [8.938, 7.068, 8.324], [7.246, 3.088, 5.974], [4.482, 1.883, 6.078], [7.182, 4.684, 6.256], [7.474, 3.423, 11.325], [4.386, 0.03, 9.522], [0.291, 10.341, 7.737], [3.583, 8.041, 5.62], [9.866, 8.601, 6.031], [5.073, 6.066, 6.185], [10.054, 2.414, 5.674], [9.875, 4.453, 11.791], [9.625, 3.726, 14.321], [4.958, 1.526, 9.163], [4.192, 2.419, 10.229], [5.875, 2.416, 5.394], [7.478, 7.368, 6.222], [3.532, 6.531, 6.224], [8.811, 2.454, 8.304], [1.688, 7.155, 10.77], [6.568, 6.095, 6.759], [8.977, 3.73, 9.271], [4.04, 1.894, 14.41], [1.769, 1.467, 11.28], [2.935, 6.519, 7.745], [3.583, 4.921, 9.612], [10.207, 0.818, 5.337], [3.209, 9.513, 6.208], [2.797, 7.204, 14.36], [9.726, 8.746, 11.592], [0.281, 1.576, 11.946], [1.876, 0.563, 9.875], [9.07, 1.157, 9.197], [2.65, 5.409, 5.411], [6.499, 6.269, 8.38], [6.493, 1.527, 9.741], [4.184, 0.282, 5.833], [2.167, 3.931, 5.952], [1.261, 6.07, 9.611], [8.343, 9.506, 7.849], [10.048, 2.59, 7.285], [7.662, 6.819, 9.332], [2.789, 0.652, 12.242], [9.527, 10.202, 8.746], [8.152, 5.833, 10.477], [0.786, 3.398, 5.248], [2.406, 5.916, 13.493], [9.538, 0.833, 12.704], [9.798, 9.351, 10.086], [2.496, 8.48, 10.204], [9.908, 4.969, 13.357], [2.064, 4.099, 7.586], [2.906, 9.838, 9.349], [0.863, 5.574, 13.716], [1.741, 9.798, 5.613], [8.672, 4.343, 10.736], [8.673, 8.107, 7.055], [3.147, 9.31, 7.81], [0.338, 7.568, 11.56], [6.228, 6.705, 12.348], [6.7, 8.089, 11.676], [3.262, 2.797, 5.547], [2.335, 5.307, 8.657], [6.929, 8.053, 10.057], [5.706, 9.331, 11.978], [7.037, 1.861, 11.262], [8.255, 8.389, 12.148], [0.245, 10.005, 6.147], [4.32, 2.554, 23.563], [5.44, 2.675, 19.938], [8.984, 1.141, 14.191], [1.879, 2.553, 23.624], [9.602, 0.868, 19.492], [3.028, 4.302, 23.198], [9.528, 7.802, 21.609], [1.373, 9.423, 17.897], [0.44, 6.052, 22.099], [9.569, 9.557, 23.56], [5.315, 6.056, 19.827], [2.761, 6.134, 19.941], [5.182, 5.944, 15.776], [5.456, 9.421, 19.988], [10.619, 9.393, 16.154], [9.568, 2.557, 23.562], [7.127, 2.554, 23.617], [3.027, 0.802, 23.197], [6.808, 0.805, 21.799], [7.639, 4.666, 18.702], [8.274, 4.304, 23.191], [4.149, 4.369, 19.424], [1.879, 9.551, 23.622], [0.442, 2.554, 22.094], [9.531, 0.81, 21.606], [1.471, 2.776, 18.009], [4.254, 0.765, 19.52], [2.156, 2.549, 16.189], [10.178, 9.812, 12.734], [2.78, 10.355, 16.746], [3.027, 7.801, 23.2], [8.312, 9.795, 19.438], [1.415, 6.062, 18.482], [5.69, 6.055, 22.089], [6.804, 4.305, 21.8], [8.275, 7.803, 23.192], [0.543, 0.879, 18.06], [6.727, 2.674, 18.084], [4.28, 0.805, 21.612], [5.361, 7.888, 17.788], [7.128, 6.055, 23.615], [4.321, 9.557, 23.569], [9.387, 7.943, 19.549], [4.279, 7.808, 21.612], [4.035, 7.774, 19.427], [8.277, 0.805, 23.189], [1.556, 0.803, 21.808], [0.443, 9.552, 22.093], [10.379, 6.032, 19.98], [9.323, 4.116, 19.516], [3.02, 2.315, 19.207], [5.69, 2.554, 22.09], [8.775, 6.089, 13.588], [5.982, 8.122, 14.538], [10.767, 2.602, 19.966], [1.554, 4.305, 21.812], [1.881, 6.052, 23.63], [4.323, 6.055, 23.566], [7.713, 9.992, 16.657], [7.128, 9.555, 23.617], [7.71, 7.449, 18.661], [2.992, 9.688, 19.327], [9.525, 4.31, 21.607], [4.277, 4.308, 21.61], [9.569, 6.054, 23.571], [7.926, 7.243, 16.02], [1.556, 7.798, 21.811], [6.731, 9.353, 18.28], [5.689, 9.555, 22.094], [6.745, 5.996, 17.432], [8.209, 2.32, 19.617], [6.806, 7.805, 21.8], [4.851, 3.796, 15.257], [8.104, 2.878, 15.283], [2.634, 7.623, 17.843], [2.599, 6.294, 11.862], [5.801, 0.752, 18.21], [2.676, 4.533, 17.992], [4.277, 8.014, 15.554], [6.199, 4.186, 13.951], [6.171, 2.439, 16.051], [8.818, 9.002, 15.335], [10.65, 4.374, 18.018], [7.533, 4.801, 16.028], [3.382, 4.652, 13.759], [8.554, 2.41, 17.115], [4.65, 0.251, 12.827], [6.893, 6.181, 14.248], [8.268, 0.905, 11.687], [5.315, 4.214, 17.73], [2.37, 0.879, 15.034], [3.868, 9.829, 14.427], [5.882, 1.74, 12.374], [10.772, 9.539, 19.915], [10.636, 7.686, 18.058], [3.876, 4.02, 11.371]]}, "run_times": ["melt and quench of 2 cells with the learned potential PET-MAD, 64 runs (168 atoms): 2,238 to 5,325 s each on 4 vCPUs (AMD EPYC, Intel Xeon).", "r²SCAN relaxation, 127 runs (168 atoms): 553 to 5,381 s each on 16 vCPUs (AMD EPYC, Intel Xeon).", "HSE06 single point, 4 runs (168 atoms): 785 to 1,457 s each on 16 vCPUs (AMD EPYC, Intel Xeon)."]}